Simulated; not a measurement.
{"material": "YPb₂ on Si(111)", "family": "metallic compounds on silicon and germanium", "design": {"semiconductor": "Si", "face": "(111)", "contact": "YPb2"}, "name": "YPb₂ on Si(111)", "semiconductor": "Si", "semiconductor_face": "(111)", "contact": "YPb2", "contact_structure": "relaxed from COD 1523371", "contact_space_group": "Cmcm", "spin": "none, so any magnetic order is left out", "terminating_element": null, "segregated_element": null, "method": "Periodic cells of alternating semiconductor and contact, each with two interfaces and its own orientation of the contact, which takes the strain. The learned potential PET-MAD chose each cell's endings and arrangement. Our DFT code then relaxed all but the semiconductor's middle in r²SCAN (with that build's own PAW datasets, at 480 eV). That build's own runs of the bulk crystals set its energies and levels against tables of the crystals' lattices, energies of formation and HSE06 band edges. Those tables and the comparison with measurements were made beforehand, with older builds of our DFT code. The potential searched the cell twice, on slabs with 6 and with 12 Å of the contact, and the first structure was kept unless the second was over 0.02 J/m² lower by that potential. A barrier joins r²SCAN's Fermi level to the bulk's HSE06 band edges through the electrostatic potential in that middle, with spin–orbit coupling in the valence edge. It and the interface energy are means of the cell's two interfaces. The interface energy is against the bulk semiconductor and the strained contact, whose strain energy is the learned potential's, at the chemical potentials given, which are in the middle of any range that is left free, and against the pure element for any added atoms. That with no reservoir has each cell at the potentials that favour it least, of those that the two crystals allow. A relaxation has settled once its forces are under 0.12 eV/Å and the next step promises under 0.03 eV, or once they are under 0.35 eV/Å and two steps have gained under 0.03 eV.", "check_against_measurements": {"summary": "This method failed its comparison with measurements on such contacts. Against published barriers of 12 compound contacts on Si and Ge, half of them sputtered nitrides and most with one reading, it was 0.30 eV off (root mean square). The difference between two contacts was 0.36 eV off, which is worse than the 0.26 eV of predicting none, and had the right sign in only 7 of 18 pairs that differ by 0.2 eV or more. Three of the nitrides, including the worst miss, had an amorphous layer at the interface, which the calculation lacks, but it fails without them too. SiGe and interface energies are unchecked. So these values are this method's, and aren't known to be a real contact's.", "properties": {}}, "notes": ["with one cell, the barrier is that of the arrangement found, and another search could give a different one", "every interface is clean and at 0 K; the search lets the outer 3 to 4 Å of each crystal mix, which for a reactive metal can take up most or all of the contact, as that may be only 11 Å thick", "the search is short and can miss the lowest arrangement, and the barriers have no image lowering or band bending", "the k-mesh is shifted to leave out the zone's centre, so states at a band's very edge aren't sampled; a negative barrier means that the Fermi level lies in the band, and its size is rough", "VASP supplied the band edges' small steps from the k-mesh to the true extrema, and the spin–orbit shift"], "electron_barrier_eV": 0.47, "hole_barrier_eV": 0.65, "hse06_band_gap_eV": 1.12, "interface_energy_J_per_m2": 0.22, "interface_energy_with_no_reservoir_J_per_m2": 0.51, "values_are": "means over the cells", "cells_without_a_result": 0, "barrier_standard_error_eV": 0.14, "barrier_standard_error_is": "from the 0.14 eV by which such a contact's cells usually scatter", "chemical_potentials_against_the_elements_eV": {"Si": 0.0, "Y": -0.78, "Pb": -0.39}, "cells": [{"contact_face": "(010)", "contact_strains_percent": [4.6, 0.5], "area_angstrom2": 64.1, "formula": "Pb18Si80Y12", "electron_barrier_eV": 0.47, "hole_barrier_eV": 0.65, "interface_energy_J_per_m2": 0.22, "k_mesh": [4, 4, 1], "largest_force_eV_per_angstrom": 0.048, "relaxation_settled": true, "thickest_mixed_layer_angstrom": 0.0, "contact_atoms": 30, "contact_atoms_over_3.6_angstrom_from_the_semiconductors": 18, "structure_from_the_learned_potential": {"lattice_angstrom": [[0.0, 6.662, 0.0], [-9.616, -3.331, 0.0], [0.242, 2.272, 38.837]], "species": ["Y", "Y", "Y", "Pb", "Pb", "Pb", "Pb", "Pb", "Pb", "Y", "Y", "Y", "Si", "Si", "Si", "Si", "Si", "Si", "Si", "Si", "Si", "Si", "Si", "Si", "Si", "Si", "Si", "Si", "Si", "Si", "Si", "Si", "Si", "Si", "Si", "Si", "Si", "Si", "Si", "Si", "Si", "Si", "Si", "Si", "Si", "Si", "Si", "Si", "Si", "Si", "Si", "Si", "Si", "Si", "Si", "Si", "Si", "Si", "Si", "Si", "Si", "Si", "Si", "Si", "Si", "Si", "Si", "Si", "Si", "Si", "Si", "Si", "Si", "Si", "Si", "Si", "Si", "Si", "Si", "Si", "Si", "Si", "Si", "Si", "Si", "Si", "Si", "Si", "Si", "Si", "Si", "Si", "Y", "Y", "Y", "Pb", "Pb", "Pb", "Pb", "Pb", "Pb", "Y", "Y", "Y", "Pb", "Pb", "Pb", "Pb", "Pb", "Pb"], "cartesian_positions_angstrom": [[-4.315, 2.219, -16.902], [-1.077, 5.485, -16.883], [-7.494, -1.116, -16.769], [-4.295, -1.112, -16.457], [-1.089, 2.152, -16.44], [-7.489, 2.208, -16.417], [-2.701, 0.483, -14.292], [-9.036, 0.357, -14.208], [-5.938, 4.168, -14.159], [-2.636, 3.767, -13.688], [-9.237, -3.096, -13.642], [-5.771, 0.989, -13.404], [-0.016, 2.233, -11.501], [-1.871, 5.563, -11.487], [-5.733, -1.173, -11.441], [-7.669, 2.233, -11.426], [-3.852, 2.236, -11.415], [-7.685, -0.018, -10.654], [-3.807, -0.006, -10.636], [-1.901, 3.337, -10.598], [-9.6, 3.338, -10.593], [-5.76, 3.308, -10.541], [-7.677, 0.002, -8.281], [-3.852, 0.005, -8.269], [-1.923, 3.334, -8.244], [-9.606, 3.338, -8.237], [-5.765, 3.333, -8.205], [-9.601, 1.106, -7.475], [-1.929, 1.108, -7.47], [-5.766, 1.106, -7.46], [-7.686, -2.207, -7.46], [-3.84, 4.454, -7.46], [-7.693, -2.221, -5.104], [-3.846, 4.442, -5.104], [-5.77, 1.11, -5.104], [-0.0, 4.442, -5.104], [-1.923, 1.11, -5.104], [-5.77, -1.11, -4.318], [-1.923, 5.552, -4.318], [-3.846, 2.221, -4.318], [-7.693, 2.221, -4.318], [-0.0, 2.221, -4.318], [-5.77, -1.11, -1.963], [-1.923, 5.552, -1.963], [-3.846, 2.221, -1.963], [-7.693, 2.221, -1.963], [-0.0, 2.221, -1.963], [-3.846, -0.0, -1.178], [0.0, 6.662, -1.178], [-1.923, 3.331, -1.178], [-5.77, 3.331, -1.178], [-7.693, 0.0, -1.178], [-3.846, -0.0, 1.178], [0.0, 6.662, 1.178], [-1.923, 3.331, 1.178], [-5.77, 3.331, 1.178], [-7.693, 0.0, 1.178], [-1.923, 1.11, 1.963], [-7.693, -2.221, 1.963], [0.0, 4.442, 1.963], [-3.846, 4.442, 1.963], [-5.77, 1.11, 1.963], [-1.923, 1.11, 4.318], [-7.693, -2.221, 4.318], [0.0, 4.442, 4.318], [-3.846, 4.442, 4.318], [-5.77, 1.11, 4.318], [-0.0, 2.221, 5.104], [-5.77, -1.11, 5.104], [-7.693, 2.221, 5.104], [-1.923, 5.552, 5.104], [-3.846, 2.221, 5.104], [-3.853, 2.206, 7.459], [-5.774, -1.106, 7.459], [-7.697, 2.208, 7.46], [-9.611, -1.111, 7.47], [-1.938, 5.557, 7.475], [-5.773, 3.33, 8.203], [-1.933, 3.325, 8.234], [-9.616, 3.326, 8.243], [-7.689, -0.004, 8.266], [-3.865, -0.002, 8.278], [-5.784, 3.354, 10.539], [-1.943, 3.322, 10.59], [-0.025, 6.658, 10.599], [-7.734, 0.008, 10.631], [-3.862, 0.02, 10.651], [-7.69, -2.232, 11.408], [-3.874, 4.428, 11.417], [-5.813, 1.174, 11.438], [-0.056, 4.429, 11.481], [-1.915, 1.094, 11.498], [-5.758, -0.983, 13.401], [-2.289, 3.103, 13.635], [-8.892, 2.896, 13.686], [-5.594, 2.503, 14.166], [-2.496, -0.347, 14.198], [-8.828, -0.475, 14.291], [-0.828, 1.18, 16.435], [-4.042, 4.453, 16.425], [-7.241, 1.116, 16.459], [-4.036, 1.117, 16.762], [-7.216, -2.212, 16.892], [-0.836, 4.513, 16.88], [-8.843, -0.562, 19.436], [-5.606, 2.794, 19.394], [-2.447, -0.508, 19.384], [-5.657, -0.53, 19.434], [-2.419, 2.83, 19.397], [-8.814, 2.775, 19.452]]}, "structure_relaxed_in_r2scan": {"lattice_angstrom": [[0.0, 6.662, 0.0], [-9.616, -3.331, 0.0], [0.28, 2.275, 38.797]], "species": ["Y", "Y", "Y", "Pb", "Pb", "Pb", "Pb", "Pb", "Pb", "Y", "Y", "Y", "Si", "Si", "Si", "Si", "Si", "Si", "Si", "Si", "Si", "Si", "Si", "Si", "Si", "Si", "Si", "Si", "Si", "Si", "Si", "Si", "Si", "Si", "Si", "Si", "Si", "Si", "Si", "Si", "Si", "Si", "Si", "Si", "Si", "Si", "Si", "Si", "Si", "Si", "Si", "Si", "Si", "Si", "Si", "Si", "Si", "Si", "Si", "Si", "Si", "Si", "Si", "Si", "Si", "Si", "Si", "Si", "Si", "Si", "Si", "Si", "Si", "Si", "Si", "Si", "Si", "Si", "Si", "Si", "Si", "Si", "Si", "Si", "Si", "Si", "Si", "Si", "Si", "Si", "Si", "Si", "Y", "Y", "Y", "Pb", "Pb", "Pb", "Pb", "Pb", "Pb", "Y", "Y", "Y", "Pb", "Pb", "Pb", "Pb", "Pb", "Pb"], "cartesian_positions_angstrom": [[-4.319, 2.224, -16.878], [-1.082, 5.485, -16.901], [-7.52, -1.141, -16.814], [-4.306, -1.113, -16.439], [-1.097, 2.167, -16.437], [-7.479, 2.208, -16.366], [-2.697, 0.447, -14.3], [-9.044, 0.331, -14.201], [-5.929, 4.1, -14.18], [-2.621, 3.723, -13.676], [-9.24, -3.113, -13.624], [-5.818, 0.882, -13.444], [-0.011, 2.248, -11.493], [-1.884, 5.573, -11.483], [-5.737, -1.16, -11.398], [-7.642, 2.249, -11.449], [-3.889, 2.234, -11.428], [-7.693, 0.005, -10.642], [-3.804, 0.007, -10.62], [-1.92, 3.327, -10.614], [-9.595, 3.329, -10.602], [-5.761, 3.329, -10.515], [-7.681, 0.014, -8.271], [-3.846, 0.012, -8.259], [-1.925, 3.34, -8.252], [-9.606, 3.344, -8.242], [-5.768, 3.347, -8.188], [-9.607, 1.111, -7.475], [-1.923, 1.115, -7.471], [-5.765, 1.112, -7.458], [-7.691, -2.199, -7.456], [-3.838, 4.458, -7.456], [-7.693, -2.221, -5.104], [-3.846, 4.442, -5.104], [-5.77, 1.11, -5.104], [0.0, 4.442, -5.104], [-1.923, 1.11, -5.104], [-5.77, -1.11, -4.318], [-1.923, 5.552, -4.318], [-3.846, 2.221, -4.318], [-7.693, 2.221, -4.318], [0.0, 2.221, -4.318], [-5.77, -1.11, -1.963], [-1.923, 5.552, -1.963], [-3.846, 2.221, -1.963], [-7.693, 2.221, -1.963], [0.0, 2.221, -1.963], [-3.846, 0.0, -1.178], [0.0, 6.662, -1.178], [-1.923, 3.331, -1.178], [-5.77, 3.331, -1.178], [-7.693, 0.0, -1.178], [-3.846, 0.0, 1.178], [0.0, 6.662, 1.178], [-1.923, 3.331, 1.178], [-5.77, 3.331, 1.178], [-7.693, 0.0, 1.178], [-1.923, 1.11, 1.963], [-7.693, -2.221, 1.963], [0.0, 4.442, 1.963], [-3.846, 4.442, 1.963], [-5.77, 1.11, 1.963], [-1.923, 1.11, 4.318], [-7.693, -2.221, 4.318], [0.0, 4.442, 4.318], [-3.846, 4.442, 4.318], [-5.77, 1.11, 4.318], [0.0, 2.221, 5.104], [-5.77, -1.11, 5.104], [-7.693, 2.221, 5.104], [-1.923, 5.552, 5.104], [-3.846, 2.221, 5.104], [-3.848, 2.199, 7.456], [-5.775, -1.112, 7.457], [-7.701, 2.205, 7.457], [-9.616, -1.114, 7.471], [-1.932, 5.552, 7.475], [-5.771, 3.315, 8.19], [-1.933, 3.319, 8.242], [-9.614, 3.323, 8.252], [-7.693, -0.011, 8.258], [-3.86, -0.014, 8.271], [-5.777, 3.335, 10.517], [-1.943, 3.335, 10.602], [-0.004, 6.667, 10.615], [-7.734, -0.004, 10.619], [-3.847, -0.005, 10.642], [-7.651, -2.231, 11.428], [-3.893, 4.414, 11.452], [-5.802, 1.161, 11.401], [-0.038, 4.423, 11.484], [-1.913, 1.086, 11.492], [-5.715, -0.888, 13.439], [-2.29, 3.115, 13.626], [-8.909, 2.937, 13.678], [-5.603, 2.559, 14.185], [-2.488, -0.329, 14.2], [-8.832, -0.446, 14.303], [-0.818, 1.166, 16.437], [-4.053, 4.457, 16.362], [-7.228, 1.117, 16.446], [-4.012, 1.14, 16.817], [-7.21, -2.218, 16.882], [-0.835, 4.51, 16.905], [-8.829, -0.603, 19.384], [-5.638, 2.82, 19.416], [-2.43, -0.475, 19.353], [-5.624, -0.538, 19.388], [-2.432, 2.875, 19.42], [-8.833, 2.747, 19.448]]}}], "notes_on_the_results": {"notes": ["the search could add or remove atoms at the chemical potentials given, as if from a reservoir, and the interface energy includes what that gained; had the two crystals been their only source, with pure elements left over, the same cells would give 0.51 J/m², or less if those elements reacted in turn"]}, "run_times": ["structure search with the learned potential PET-MAD, 2 runs (115 to 119 atoms): 421 to 622 s each on 16 vCPUs (AMD EPYC, Intel Xeon).", "structure search with the learned potential PET-MAD (110 atoms): 723 s on 16 vCPUs (AMD EPYC).", "r²SCAN relaxation of a contact's cell in our DFT code (110 atoms): 387 s on 16 vCPUs (Intel Xeon).", "r²SCAN single point of a contact's cell in our DFT code (110 atoms): 73 s on 16 vCPUs (Intel Xeon).", "r²SCAN single point of the bulk semiconductor in our DFT code (2 atoms): 6 s on 16 vCPUs (AMD EPYC).", "r²SCAN single points of the bulk references in our DFT code, 2 runs (2 atoms): 4 to 5 s each on 16 vCPUs (AMD EPYC).", "r²SCAN single points of the bulk references in our DFT code, 2 runs (1 to 6 atoms): 6 to 8 s each on 8 vCPUs (AMD EPYC, Intel Xeon)."]}